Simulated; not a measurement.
{"formula": "RhPdPt2", "space_group": "P4/mmm", "property": "magnetic moments under pressure", "method": {"name": "r²SCAN, from cells of slightly less and more volume with the shape and atoms relaxed, at 0 K", "program": "dft", "known_error": "In our tests of r²SCAN on three strongly magnetic metals, the net moment's fall with pressure was within 12% of the measured one in two of them, but three times too small in YFe₂, and in 29 crystals whose d ln m/d ln V was 1 or more, another meta-GGA found no magnetic order in half, and typically differed by a factor of two in the rest."}, "notes": ["The values leave out spin–orbit coupling.", "The remaining notes are on the crystal's structure and ground state.", "The magnetic orders were compared without spin–orbit coupling, which is strong on Rh, and can change which is lowest.", "r²SCAN can give a metal moments that are too large, or that the real one lacks, and can choose the wrong order."], "values": {"log_moment_slope_with_log_volume": 3.88, "hydrostatic_bulk_modulus_GPa": 230}, "structure": {"cell": {"a": 2.75, "c": 7.875}, "sites": [["Rh", "1a", 0, 0, 0], ["Pd", "1b", 0, 0, 0.5], ["Pt", "2h", 0.5, 0.5, 0.2436]], "relaxed_in": "r²SCAN", "starting_structure": "a calculated one from the Alexandria database"}, "ground_state": {"method": "r²SCAN", "program": "dft", "energy_above_hull_meV_per_atom": 0, "magnetic_order": "ferromagnetic"}, "notes_on_the_results": {"notes": ["With 2% less and more volume (steps of 0.02 in ln V), and the shape and atoms relaxed, in the same magnetic order, the pressure changes by +4.85 and −4.34 GPa, which is a bulk modulus of 230 GPa. Each 1% of volume changes a by 0.31% and c by 0.38%.", "The integral of the spin density's size, which is 0.58 μB per atom, changes by −7.94% when squeezed and by +7.56% when stretched, so d ln m/d ln V is 3.88. The net moment changes by −0.167 and +0.158 μB per formula unit."]}, "run_times": {"this_property": ["r²SCAN relaxation in a fixed cell, 5 runs (4 atoms, 3,468 k-points, spin-polarised): from 8 s (2 steps) to 18 s (3 steps) on 16 vCPUs (AMD EPYC), summing to 64 s."]}}